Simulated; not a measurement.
{"formula": "MoIr3", "space_group": "P6_3/mmc", "property": "barrier to an atom's migration", "of": {"atom": "Ir", "mechanism": "vacancy", "path": "the easiest that leads in all three directions"}, "method": {"name": "r²SCAN in a supercell, on paths from nudged elastic bands in the learned potential PET-MAD", "program": "The DFT code, with UPET 0.3.1 and ASE 3.30 for the paths", "known_error": ""}, "notes": ["The barrier is the least energy, above the lowest form of one isolated vacancy, at which the hops that were found join into one network in three directions. The energy to make the vacancy, its binding to other defects, and zero-point motion are left out.", "The supercell has 48 atoms and repeats every 8.8 Å, with the crystal's lattice held. The vacancy is neutral, since the crystal is a metal.", "The potential's own figures and the size corrections come from structures that the learned potential PET-MAD relaxed and DFT didn't. The potential was trained on r²SCAN.", "Only hops between Ir's own sites were tried, though in an alloy a path through another element's may be lower.", "Each energy has its own size correction, for the strain between the defect and its periodic copies, which the potential finds in a cell of 288 atoms.", "The search follows a limited number of forms and hops, and can miss a lower path.", "Fixed settings of the search for hops, unless a run says otherwise: BFGS relaxes the defect's forms to 0.015 eV/Å or for 150 steps, whichever comes first. Each hop is first relaxed halfway along, in up to 5 of the roomiest ways past the atoms in between. Only hops that may bear on a barrier, and a few more, get a band, by one of those ways. Another way gets one only if its middle lies below that band's top, so a lower way can be missed. A band starts with 5 to 9 images between its ends, and has springs of 1 eV/Å² and the improved tangent. FIRE moves it to 0.3 eV/Å or for 25 steps, and then, with its top image climbing and looser limits for the others, to 0.04 eV/Å or for 80 steps. A band that passes a resting place is split there. A top image that hasn't settled is then moved on its own, by BFGS. A hop is given up if its ends relax to other places, if over 0.12 eV/Å is left on its top image, or if an atom jumps over 2.2 Å between images. In a larger cell BFGS relaxes each form and saddle to 0.01 eV/Å or for 110 steps, with a saddle kept from moving along its unstable mode, or along its band if none is found. It counts as lost there if its fastest atom's distance to one of its 4 nearest neighbours changes by over 0.3 Å. Any band still running 120 minutes into the search is stopped, and so is any relaxation at 180 minutes.", "Fixed settings of the denser bands in PET-MAD: up to 12 hops that still have no saddle, and may decide the easiest path or the barrier that was asked for, get such bands from two starts, and keep the lower. Those have 7 to 35 images between their ends, whatever number the run has set, and springs of 5 eV/Å². FIRE moves them whole for up to 250 steps, and only then do their top images climb, by BFGS. They are given up 220 minutes into the search, and in this potential the search's other two limits on time are 180 minutes longer than usual.", "Fixed settings of DFT's correction of a hop: it takes up to 10 quasi-Newton steps, which start from the potential's force constants and move no atom over 0.2 Å. They end once the next is predicted to change the energy by under 0.02 eV, or 0.06 after the last that is allowed, and that change is added. A saddle whose first forces reach 0.15 eV/Å (rms) is also tested by a step off it, if any step is left.", "The values leave out spin–orbit coupling."], "structure": {"cell": {"a": 5.502, "c": 4.387}, "sites": [["Mo", "2c", "1/3", "2/3", 0.25], ["Ir", "6h", 0.8336, 0.6672, 0.25]], "relaxed_in": "r²SCAN", "starting_structure": "a measured one from the Crystallography Open Database"}, "values": {"barrier_in_all_three_directions_eV": 3.29, "hops_calculated_in_DFT": [{"between": "two Ir sites", "length_Å": 2.76, "direction": "along a", "saddle_above_the_lowest_form_eV": 2.63}, {"between": "two Ir sites", "length_Å": 2.71, "saddle_above_the_lowest_form_eV": 3.29}], "neighbours_of_the_moving_atom": {"at_the_limiting_saddle": "2 Mo at 2.40 Å and 4 Ir at 2.60 to 2.87 Å", "nearest_other_atom_there": "Ir at 3.14 Å", "nearest_Mo_there_had_they_not_moved": "2.28 Å", "nearest_Mo_when_it_is_on_its_lattice_site": "4 at 2.71 to 2.75 Å"}, "size_correction_in_the_barrier_eV": -0.02, "by_the_learned_potential_alone": {"barrier_in_all_three_directions_eV": 2.72, "energies_along_the_limiting_hop_without_size_correction_eV": [0.0, 0.62, 2.02, 2.74, 2.12, 0.68, 0.02], "limiting_hop_bows_by_Å": 0.0}}, "ground_state": {"method": "r²SCAN", "program": "dft", "energy_above_hull_meV_per_atom": 0, "magnetic_order": "none"}, "notes_on_the_results": {"notes": ["On the potential's vacancy and saddle, r²SCAN found forces of 0.19 eV/Å (rms). Relaxing them in r²SCAN moved atoms by up to 0.07 Å. That took 1 step for the vacancy and 1 step for the saddle.", "Of 5 candidate hops, the potential has a finished band for 3. The search dropped 2 of the 5 beforehand, for lying over about 5 eV halfway or for sliding to another resting place. With no correction for the cell's size, it has the limiting hop's top at 2.74 eV. The lowest hop that this calculation left to the potential is one of 2.75 Å along a, with its top at 2.61 eV.", "The easiest path, which crosses the crystal in the ab plane, takes 3.13 eV, by a calculation that rests partly on structures which only the potential relaxed.", "In the supercell the potential has 2.61 eV for the saddle that limits its own easiest path, and on the same structures, with no atom moved, a second potential, PET-OMat, has 3.29 eV."]}, "run_times": {"this_property": ["The learned potential PET-MAD, relaxations and nudged elastic bands for a vacancy's hops, then single points of the smaller cell in PET-OMat (47 atoms, at least 3 paths, minima and saddles relaxed again with 287 atoms): 2.9 min on 16 vCPUs (AMD EPYC).", "The learned potential PET-MAD, finite-difference Hessian to precondition DFT's steps, 3 runs (47 atoms): 39 to 50 s each on 4 vCPUs (AMD EPYC), summing to 2.3 min.", "r²SCAN single point, 8 runs (47 atoms, 5×5×5 k-mesh): 74 s to 3.1 min each on 16 vCPUs (AMD EPYC), summing to 15 min.", "Together these used 4.9 vCPU-hours."]}}